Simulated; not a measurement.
{"series": "Ions by the loss of CO from Fe(CO)2X, in the gas", "what_changes": "the ligand X", "about": "These values are gathered from the members' own records, and the series may have further members that aren't given here. A pair of members is compared in the methods that have both. The methods disagree on it if two put it in opposite orders, each by more than any stated margin, and it's otherwise too close to tell if one is within that margin. Signs are counted likewise. A percentage is null where the mean size is within the margin. Agreement between methods doesn't show that they're right.", "quantities": [{"quantity": "the threshold at 0 K of dissociative ionisation, in eV", "methods_and_checks": ["A threshold is the least energy that an electron has to bring for the parts at rest, with no barrier or resonance calculated, and a negative one means that the step gives out energy. Single points in PySCF, in a triple-zeta basis with diffuse functions (quadruple zeta for CCSD(T)), on ωB97X-D3(BJ) structures, with a shared spin–orbit shift and, unless the value is vertical, zero-point energy. A member may never have been made. Each ion has the lowest form that any start reached. Other isomers weren't searched for, and may lie lower. The check that follows covers only the members that are marked as within it. On 16 measured thresholds of dissociative ionisation (of halomethanes, three hydrides and three carbonyls), ωB97M-V is off by a mean of 0.25 eV (2.1%), which passes the limit of 3% that was set beforehand, as do its trends."], "members": [{"member": "e⁻ + FeCp(CO)2 → FeCp(CO)⁺ + CO + 2 e⁻ (X = Cp)", "note": "The methods disagree on the spin of FeCp(CO)⁺: the triplet is lower in r²SCAN-D4, by up to 0.03 eV. The relaxed FeCp(CO)⁺ is taken as the quintet in every method. In the reference determinant of B2GP-PLYP-D3(BJ), FeCp(CO)2 is a mixture of spins (⟨S²⟩ is 1.00, against 0.75 for a pure doublet), which makes B2GP-PLYP-D3(BJ) less sure.", "ωB97M-V": 8.11, "PBE0-D3(BJ)": 8.4, "r²SCAN-D4": 9.38, "B2GP-PLYP-D3(BJ)": 9.11}, {"member": "e⁻ + FeH(CO)2 → FeH(CO)⁺ + CO + 2 e⁻ (X = H)", "note": "The methods disagree on the spin of FeH(CO)2: the doublet is lower in r²SCAN-D4 and B2GP-PLYP-D3(BJ), by up to 0.33 eV. The relaxed FeH(CO)2 is taken as the quartet in every method. CCSD(T) is unsure, since its triples move it by 0.66 eV for this value. Its own record has more doubts.", "ωB97M-V": 8.31, "PBE0-D3(BJ)": 8.66, "r²SCAN-D4": 9.29, "B2GP-PLYP-D3(BJ)": 8.36, "CCSD(T)": 8.42}, {"member": "e⁻ + FeF(CO)2 → FeF(CO)⁺ + CO + 2 e⁻ (X = F)", "note": "The methods disagree on the spin of FeF(CO)2: the doublet is lower in r²SCAN-D4 and B2GP-PLYP-D3(BJ), by up to 0.37 eV. The relaxed FeF(CO)2 is taken as the quartet in every method. In the reference determinant of CCSD(T), FeF(CO)2 is a mixture of spins (⟨S²⟩ is 4.07, against 3.75 for a pure quartet), which makes CCSD(T) and B2GP-PLYP-D3(BJ) less sure.", "ωB97M-V": 8.55, "PBE0-D3(BJ)": 8.91, "r²SCAN-D4": 9.54, "B2GP-PLYP-D3(BJ)": 8.46, "CCSD(T)": 8.6}, {"member": "e⁻ + FeCl(CO)2 → FeCl(CO)⁺ + CO + 2 e⁻ (X = Cl)", "note": "The methods disagree on the spin of FeCl(CO)2: the doublet is lower in r²SCAN-D4 and B2GP-PLYP-D3(BJ), by up to 0.22 eV. The relaxed FeCl(CO)2 is taken as the quartet in every method. In the reference determinant of B2GP-PLYP-D3(BJ), FeCl(CO)2 is a mixture of spins (⟨S²⟩ is 4.12, against 3.75 for a pure quartet), which makes B2GP-PLYP-D3(BJ) less sure.", "ωB97M-V": 8.76, "PBE0-D3(BJ)": 9.06, "r²SCAN-D4": 9.63, "B2GP-PLYP-D3(BJ)": 8.8, "CCSD(T)": 8.82}, {"member": "e⁻ + FeBr(CO)2 → FeBr(CO)⁺ + CO + 2 e⁻ (X = Br)", "note": "The methods disagree on the spin of FeBr(CO)2: the doublet is lower in r²SCAN-D4 and B2GP-PLYP-D3(BJ), by up to 0.14 eV. The relaxed FeBr(CO)2 is taken as the quartet in every method. In the reference determinant of B2GP-PLYP-D3(BJ), FeBr(CO)2 is a mixture of spins (⟨S²⟩ is 4.08, against 3.75 for a pure quartet), which makes B2GP-PLYP-D3(BJ) less sure.", "ωB97M-V": 8.77, "PBE0-D3(BJ)": 9.04, "r²SCAN-D4": 9.59, "B2GP-PLYP-D3(BJ)": 8.86, "CCSD(T)": 8.83}, {"member": "e⁻ + FeI(CO)2 → FeI(CO)⁺ + CO + 2 e⁻ (X = I)", "ωB97M-V": 8.77, "PBE0-D3(BJ)": 9.0, "r²SCAN-D4": 9.51, "B2GP-PLYP-D3(BJ)": 8.93, "CCSD(T)": 8.8}], "agreement": {"margin": 0.05, "all methods": {"on_each_member's_sign": {"agree": 6, "disagree": 0}, "on_each_pair's_order": {"agree": 5, "disagree": 7, "too_close_to_tell": 3}}, "PBE0-D3(BJ) against ωB97M-V": {"on_each_member's_sign": {"agree": 6, "disagree": 0}, "on_each_pair's_order": {"agree": 12, "disagree": 0, "too_close_to_tell": 3}, "mean_difference": 0.3, "mean_absolute_difference_as_percent_of_the_mean_size": 3.5, "mean_absolute_difference_in_changes_between_members_as_percent_of_their_mean_size": 18.4}, "r²SCAN-D4 against ωB97M-V": {"on_each_member's_sign": {"agree": 6, "disagree": 0}, "on_each_pair's_order": {"agree": 9, "disagree": 1, "too_close_to_tell": 5}, "mean_difference": 0.945, "mean_absolute_difference_as_percent_of_the_mean_size": 11.1, "mean_absolute_difference_in_changes_between_members_as_percent_of_their_mean_size": 66.9}, "B2GP-PLYP-D3(BJ) against ωB97M-V": {"on_each_member's_sign": {"agree": 6, "disagree": 0}, "on_each_pair's_order": {"agree": 7, "disagree": 5, "too_close_to_tell": 3}, "mean_difference": 0.208, "mean_absolute_difference_as_percent_of_the_mean_size": 2.8, "mean_absolute_difference_in_changes_between_members_as_percent_of_their_mean_size": 119.6}, "CCSD(T) against ωB97M-V": {"on_each_member's_sign": {"agree": 5, "disagree": 0}, "on_each_pair's_order": {"agree": 7, "disagree": 0, "too_close_to_tell": 3}, "mean_difference": 0.062, "mean_absolute_difference_as_percent_of_the_mean_size": 0.7, "mean_absolute_difference_in_changes_between_members_as_percent_of_their_mean_size": 14.9}}}, {"quantity": "the threshold at 0 K of dissociative attachment, with the electron on what remains, in eV", "methods_and_checks": ["A threshold is the least energy that an electron has to bring for the parts at rest, with no barrier or resonance calculated, and a negative one means that the step gives out energy. Single points in PySCF, in a triple-zeta basis with diffuse functions (quadruple zeta for CCSD(T)), on ωB97X-D3(BJ) structures, with a shared spin–orbit shift and, unless the value is vertical, zero-point energy. A member may never have been made. Each ion has the lowest form that any start reached. Other isomers weren't searched for, and may lie lower. Thresholds of attachment aren't checked against measurements."], "members": [{"member": "e⁻ + FeCp(CO)2 → FeCp(CO)⁻ + CO (X = Cp)", "note": "In the reference determinant of B2GP-PLYP-D3(BJ), FeCp(CO)2 is a mixture of spins (⟨S²⟩ is 1.00, against 0.75 for a pure doublet), which makes B2GP-PLYP-D3(BJ) less sure. In ωB97M-V, FeCp(CO)⁻ is a mixture of spins (⟨S²⟩ is 2.39, against 2.00 for a pure triplet), and no energy is corrected for that.", "ωB97M-V": 0.62, "PBE0-D3(BJ)": 0.77, "r²SCAN-D4": 1.11, "B2GP-PLYP-D3(BJ)": 1.35}, {"member": "e⁻ + FeH(CO)2 → FeH(CO)⁻ + CO (X = H)", "note": "The methods disagree on the spin of FeH(CO)2: the doublet is lower in r²SCAN-D4 and B2GP-PLYP-D3(BJ), by up to 0.33 eV. The relaxed FeH(CO)2 is taken as the quartet in every method. In the reference determinant of B2GP-PLYP-D3(BJ), FeH(CO)2 is a mixture of spins (⟨S²⟩ is 4.09, against 3.75 for a pure quartet), which makes B2GP-PLYP-D3(BJ) less sure. Its own record has more doubts.", "ωB97M-V": -0.18, "PBE0-D3(BJ)": -0.02, "r²SCAN-D4": 0.07, "B2GP-PLYP-D3(BJ)": 0.14, "CCSD(T)": -0.43}, {"member": "e⁻ + FeF(CO)2 → FeF(CO)⁻ + CO (X = F)", "note": "The methods disagree on the spin of FeF(CO)2: the doublet is lower in r²SCAN-D4 and B2GP-PLYP-D3(BJ), by up to 0.37 eV. The relaxed FeF(CO)2 is taken as the quartet in every method. In the reference determinant of CCSD(T), FeF(CO)2 is a mixture of spins (⟨S²⟩ is 4.07, against 3.75 for a pure quartet), which makes CCSD(T) and B2GP-PLYP-D3(BJ) less sure. Its own record has more doubts.", "ωB97M-V": -0.52, "PBE0-D3(BJ)": -0.34, "r²SCAN-D4": -0.25, "B2GP-PLYP-D3(BJ)": -0.46, "CCSD(T)": -0.81}, {"member": "e⁻ + FeCl(CO)2 → FeCl(CO)⁻ + CO (X = Cl)", "note": "The methods disagree on the spin of FeCl(CO)2: the doublet is lower in r²SCAN-D4 and B2GP-PLYP-D3(BJ), by up to 0.22 eV. The relaxed FeCl(CO)2 is taken as the quartet in every method. In the reference determinant of B2GP-PLYP-D3(BJ), FeCl(CO)2 is a mixture of spins (⟨S²⟩ is 4.12, against 3.75 for a pure quartet), which makes B2GP-PLYP-D3(BJ) less sure. Its own record has more doubts.", "ωB97M-V": -0.66, "PBE0-D3(BJ)": -0.51, "r²SCAN-D4": -0.41, "B2GP-PLYP-D3(BJ)": -0.54, "CCSD(T)": -0.95}, {"member": "e⁻ + FeBr(CO)2 → FeBr(CO)⁻ + CO (X = Br)", "note": "The methods disagree on the spin of FeBr(CO)2: the doublet is lower in r²SCAN-D4 and B2GP-PLYP-D3(BJ), by up to 0.14 eV. The relaxed FeBr(CO)2 is taken as the quartet in every method. In the reference determinant of B2GP-PLYP-D3(BJ), FeBr(CO)2 is a mixture of spins (⟨S²⟩ is 4.08, against 3.75 for a pure quartet), which makes B2GP-PLYP-D3(BJ) less sure. Its own record has more doubts.", "ωB97M-V": -0.69, "PBE0-D3(BJ)": -0.53, "r²SCAN-D4": -0.42, "B2GP-PLYP-D3(BJ)": -0.53, "CCSD(T)": -0.97}, {"member": "e⁻ + FeI(CO)2 → FeI(CO)⁻ + CO (X = I)", "note": "In ωB97M-V, FeI(CO)⁻ is a mixture of spins (⟨S²⟩ is 2.41, against 2.00 for a pure triplet), and no energy is corrected for that.", "ωB97M-V": -0.72, "PBE0-D3(BJ)": -0.56, "r²SCAN-D4": -0.44, "B2GP-PLYP-D3(BJ)": -0.48, "CCSD(T)": -0.98}], "agreement": {"margin": 0.05, "all methods": {"on_each_member's_sign": {"agree": 5, "disagree": 1}, "on_each_pair's_order": {"agree": 11, "disagree": 1, "too_close_to_tell": 3}}, "PBE0-D3(BJ) against ωB97M-V": {"on_each_member's_sign": {"agree": 5, "disagree": 0, "too_close_to_tell": 1}, "on_each_pair's_order": {"agree": 12, "disagree": 0, "too_close_to_tell": 3}, "mean_difference": 0.16, "mean_absolute_difference_as_percent_of_the_mean_size": 28.3, "mean_absolute_difference_in_changes_between_members_as_percent_of_their_mean_size": 2.2}, "r²SCAN-D4 against ωB97M-V": {"on_each_member's_sign": {"agree": 5, "disagree": 1}, "on_each_pair's_order": {"agree": 12, "disagree": 0, "too_close_to_tell": 3}, "mean_difference": 0.302, "mean_absolute_difference_as_percent_of_the_mean_size": 53.4, "mean_absolute_difference_in_changes_between_members_as_percent_of_their_mean_size": 15.4}, "B2GP-PLYP-D3(BJ) against ωB97M-V": {"on_each_member's_sign": {"agree": 5, "disagree": 1}, "on_each_pair's_order": {"agree": 11, "disagree": 1, "too_close_to_tell": 3}, "mean_difference": 0.272, "mean_absolute_difference_as_percent_of_the_mean_size": 48.1, "mean_absolute_difference_in_changes_between_members_as_percent_of_their_mean_size": 48.1}, "CCSD(T) against ωB97M-V": {"on_each_member's_sign": {"agree": 5, "disagree": 0}, "on_each_pair's_order": {"agree": 7, "disagree": 0, "too_close_to_tell": 3}, "mean_difference": -0.274, "mean_absolute_difference_as_percent_of_the_mean_size": 49.5, "mean_absolute_difference_in_changes_between_members_as_percent_of_their_mean_size": 8.8}}}]}